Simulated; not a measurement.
{"formula": "YP5O14", "space_group": "C2/c", "property": "point defect", "of": {"defect": "F on O's site", "site": ["O", "8f", 0.0769, 0.0655, 0.087]}, "method": {"name": "r²SCAN supercell at one k-point, searched from several starting structures in PBEsol, corrected for its size, and set against HSE06's band edges", "program": "VASP 6.6.1, with our DFT code for the band edges and the permittivity, and pydefect 0.10.1 for the correction"}, "notes": ["Charges from +1 to −1 were calculated, in a supercell of 80 atoms whose images lie 9.1 Å apart. There, at one mean-value k-point, away from Γ, VASP relaxed 13 defect structures with PBEsol, and then, with r²SCAN, the best at each charge that the defect held. A relaxation stops, often at its first step in the second functional, once it is predicted to gain under 4 meV more in the first or 8 meV in the second, and that gain is counted. One that runs out of steps may have up to 50 meV left. The size correction (after Kumagai and Oba) uses a static permittivity of 5.6 to 6.1 by axis. Of three sites it is on the one that is lowest at a charge of +1, by 0.15 and 1.67 eV in PBEsol. Its other charges were started only there, and on another site its levels may differ. Of the 14 sites that O has, only three were calculated.", "The remaining notes are on the crystal's structure and ground state.", "The gap in r²SCAN is typically 20 to 30% too narrow, by our tests."], "caution": "Some of these results are doubtful; see the notes after them.", "structure": {"cell": {"a": 12.919, "b": 12.791, "c": 12.467, "beta": 91.43}, "sites": [["Y", "4e", 0, 0.0201, 0.25], ["Y", "4e", 0, 0.4684, 0.25], ["P", "8f", 0.0239, 0.3486, 0.5336], ["P", "8f", 0.146, 0.034, 0.9996], ["P", "8f", 0.1488, 0.1683, 0.6029], ["P", "8f", 0.1779, 0.2483, 0.2605], ["P", "8f", 0.1823, 0.3632, 0.8906], ["O", "8f", 0.0239, 0.3983, 0.4273], ["O", "8f", 0.0602, 0.4028, 0.6327], ["O", "8f", 0.0769, 0.0655, 0.087], ["O", "8f", 0.0855, 0.2393, 0.5223], ["O", "8f", 0.0899, 0.1287, 0.693], ["O", "8f", 0.0918, 0.3019, 0.9437], ["O", "8f", 0.113, 0.038, 0.8863], ["O", "8f", 0.1161, 0.1549, 0.2844], ["O", "8f", 0.1291, 0.3491, 0.2322], ["O", "8f", 0.1527, 0.4516, 0.8219], ["O", "8f", 0.1935, 0.0822, 0.5273], ["O", "8f", 0.2419, 0.2731, 0.8348], ["O", "8f", 0.2441, 0.2375, 0.636], ["O", "8f", 0.2496, 0.3966, 0.9916]], "relaxed_in": "r²SCAN", "starting_structure": "a calculated one from the Materials Project"}, "values": {"host_band_gap_eV": 7.5, "stable_charges": [1, -1], "transition_levels": [{"charges": "+1/-1", "above_valence_band_eV": 4.34, "below_conduction_band_eV": 3.16}], "formation_energy_with_fermi_level_at_valence_band_top_eV": {"+1": -2.78, "0": 2.38, "-1": 5.9}, "formation_energy_with_fermi_level_in_mid_gap_eV": 0.96, "growth_for_these_energies": {"favours_the_defect": "most", "chemical_potentials_from_elements_at_0_K_eV": {"F": -3.4, "O": -3.05}, "in_equilibrium_with": ["elemental P", "solid YP₃O₉ from the Materials Project", "solid POF₃ from Alexandria"]}}, "ground_state": {"method": "r²SCAN", "program": "our DFT code", "energy_above_hull_meV_per_atom": 0, "magnetic_order": "none"}, "notes_on_the_results": {"notes": ["Aligned by the mean electrostatic potential, HSE06's valence-band top lies 0.85 eV below r²SCAN's, and its conduction-band bottom 0.41 eV above r²SCAN's, whose gap is 6.24 eV with the supercell's settings. Unless it is said below, a deep level stays put while those edges move, so its depth changes by that edge's shift.", "The level (+1/−1) takes more than one electron at once (negative U), and there the charge 0 lies 0.82 eV higher.", "At a charge of +1, it has 1 P at 1.55 Å, where O had 1 P at 1.48 Å, and lies 0.3 Å off the site. At a charge of −1, it has 1 Y at 2.06 Å, where O had 1 P at 1.48 Å (of which 1 P is now 3.26 Å away), and lies 0.4 Å off the site, and one P atom has moved 1.4 Å away from the defect's site.", "F₂ and O₂ are taken as no richer than at 1000 K and 1 bar, and all else is at 0 K. With the Fermi level less than 2.78 eV above the valence-band top, or less than 1.60 eV below the conduction-band bottom, its energy is below zero, so it would form until it had pushed the Fermi level back.", "Only the nearest neighbours are listed, so longer bonds may be left out. HSE06 often makes so wide a gap too narrow, by a few tenths of an eV or, in the widest, by over 2 eV, so levels may lie further from one edge or both than is given, and one just inside the true gap may be missed. The edges' error also passes into the formation energies of charged states, and of those with a shallow or localised carrier."], "on_the_method": {"known_error": "Twenty donors' levels were 0.15 eV from measured ones on average, but the seven deeper than 0.1 eV were 0.4 off and the worst 1.4; formation energies were 0.5 eV off for Schottky and Frenkel pairs, nearly all in halides, and a like calculation of neutral oxygen vacancies was 0.8 eV off."}}, "run_times": {"this_property": ["Our DFT code, r²SCAN single point (80 atoms, 12 k-points): 15 s on 16 vCPUs (AMD EPYC).", "Our DFT code, HSE06 single point with band energies (80 atoms, 9 k-points, bands at 1 k-point): 5.8 min on 32 vCPUs (AMD EPYC).", "Our DFT code, r²SCAN single point with band energies (80 atoms, 30 k-points, bands at 4 k-points): 22 s on 16 vCPUs (AMD EPYC).", "Our DFT code, r²SCAN DFPT Γ-point phonons, permittivity and Born charges with their ground state (80 atoms, 12 k-points, further k-points of its own for the field's response): 7.9 min on 16 vCPUs (AMD EPYC).", "pydefect, finite-size charge corrections, 12 runs: 2 to 3 s each on 4 vCPUs, summing to 25 s.", "Its runs, timed or not, include those on the perfect crystal, and any on an element, but not those behind its hull of competing phases."]}}